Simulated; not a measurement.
{"film": "borophosphosilicate glass with three B and two P to 14 Si", "guest": "Nb", "charge": "0", "method": "Plane-wave PAW DFT in our DFT code, at Γ, in fixed periodic cells with one added atom of the guest. Many starts were proposed by a learned potential, and r²SCAN found every structure here, with a cutoff of 330 eV, coarse grids and a held total spin. Energies are single points at those structures, with a free spin and the program's search for lower electronic states, in r²SCAN, r²SCAN+rVV10 and PBEsol at 570 eV, and in HSE06 and DD-PBE0 at 510 eV. (The cutoffs are smooth, and the program's warnings quote their upper ends, 10% higher.) Another method may prefer another site, spin or path than r²SCAN's. DD-PBE0 is PBE0 with 1/ε∞ of exact exchange, here 0.46. A full shell with a wide gap was tested for a magnetic state only in r²SCAN. There is no spin–orbit coupling, and no thermal or zero-point term. A cell's highest filled and lowest empty Kohn–Sham levels are given where they lie at the guest, shifted for its images, which can put them outside the gap.", "cells": "The film is modelled by 5 periodic cells, with no surface, which were chosen from 12 for a low energy and a wide gap. Each was built from chosen groups, with no dangling bond, by Wooten, Winer and Weaire's bond switching on our own rough springs, at a chosen 2.18 g/cm³, so its chemistry is assumed, and a deposited film has more defects. The learned potential PET-MAD-S 1.6 then relaxed each, with or without a brief anneal, and kept whichever of 40 or more local disturbances lowered it, and r²SCAN+rVV10 relaxed it to zero stress. This record uses 2 of them.", "check_against_measurements": "This film and charge haven't been checked. In the method's main check, which it missed, singly charged ions' barriers in SiO₂ and As₂Se₃ were about a quarter too low. Six looser comparisons were from 56% too low to 31% too high, and four disputed or doubtful measurements were missed by factors of 2 to 9.", "known_errors": "Cells' barriers scatter by a median 21% of their mean. A missed chain leaves a barrier too high, and a missed site too low. Searched twice as hard from another seed, 11 barriers under 2.8 eV moved by a mean of 7% (37% at worst). Higher ones are usually too high: 11 moved by a mean of 12% (39% at worst), mostly downwards. The RPA, at r²SCAN's structures, differed from 113 full shells' barriers by a mean of 4%, and VASP's r²SCAN from 14 barriers by 1%. In cells four times as large, 9 barriers at charge +1 moved by a mean of 1.4%, and 3 other saddles weren't found again. Real films have rarer and deeper traps, and other defects, than a few small cells do.", "film_alone": {"atoms_in_a_cell": {"Si": 28, "B": 6, "P": 4, "O": 75}, "density_g_per_cm3": 2.26, "r²SCAN_permittivity_at_Γ_as_a_median_of_three_cells": {"static": 3.95, "optical": 2.19}, "gap_at_Γ_eV": {"r²SCAN": 5.89, "r²SCAN+rVV10": 5.76, "PBEsol": 5.25, "HSE06": 7.01, "DD-PBE0": 9.91}}, "definitions": "A cell's barrier is the highest top on the lowest chain of hops found that takes the guest from its lowest site to a site at least 10 Å away, and counts from the lowest site. The search, in r²SCAN, pulled the guest from the low sites in many directions, ran elastic bands between some of them, converged the saddles that mattered, and relaxed to both sides of each. The other methods were run only at the first site and r²SCAN's one or two highest tops, so they can miss their own highest. It's that atom's own barrier, with no field and no other defect. The charge is the whole cell's, and the barrier has no correction for its images. The film's strain energy is that of its atoms as they stand, with the guest taken away, over the untouched film. Its lasting change compares the last site with the first, each emptied and relaxed. Two of the film's atoms count as bonded up to 0.33 Å over their covalent radii's sum, unless both are Si, Ge, B or P and they share two or more N, O or C neighbours. A bond is listed as broken or made only if their distance also changes by over 0.5 Å, and a metal's contacts with metals, Si or Ge aren't listed.", "this_charge's_mean_energy_over_the_stablest_at_mid-gap_eV": {"r²SCAN": 0.0, "HSE06": 0.0}, "mean_barrier_eV": {"r²SCAN": 5.12, "r²SCAN+rVV10": 5.06, "PBEsol": 5.02, "HSE06": 4.9, "DD-PBE0": 4.56}, "methods_spread_percent_of_r²SCAN's": 11, "methods_agree_on_the_cells'_order": true, "rates": {"about": "log₁₀ of the rate a second of such a move, from each method's mean barrier, with an assumed prefactor of 10¹³ a second, no field, and the film and the charge unchanged. An error of 0.2 eV is 1.5 powers of ten at 400 °C.", "100 °C": {"r²SCAN": -56.2, "r²SCAN+rVV10": -55.3, "PBEsol": -54.8, "HSE06": -53.2, "DD-PBE0": -48.6, "r²SCAN's_slowest_and_fastest_cells": [-68.4, -43.8]}, "400 °C": {"r²SCAN": -25.3, "r²SCAN+rVV10": -24.9, "PBEsol": -24.6, "HSE06": -23.7, "DD-PBE0": -21.1, "r²SCAN's_slowest_and_fastest_cells": [-32.1, -18.5]}}, "by_cell": {"cell 1": {"search": "221 pulls (43 of them drawing together atoms of the film that had lost a bond) and 4 bands met 113 sites and 10 converged saddles, in 11,332 force calls, of which the last 7,717 gained little or nothing.", "barrier_eV": {"r²SCAN": 4.21, "r²SCAN+rVV10": 4.17, "PBEsol": 3.88, "HSE06": 3.96, "DD-PBE0": 3.57}, "r²SCAN": {"lowest_site": {"film's_bonds_changed": {"broken": {"P–O": 3}}, "neighbours_Å": "O 1.86, O 1.90, O 1.91, O 1.95", "guest's_Bader_charge_e": 2.55, "cell's_moment_μB": 1.0, "guest's_Hirshfeld_moment_μB": 0.04, "highest_filled_level": {"over_the_film's_valence_edge_eV": 2.27, "share_on_the_guest": 0.05}, "lowest_empty_level": {"over_the_film's_valence_edge_eV": 3.97, "share_on_the_guest": 0.16}, "film's_strain_energy_eV": 13.14, "atoms_within_3.6_Å_of_the_guest_xyz": "O -1.31 1.19 0.58; O 0.56 -0.59 1.72; O 1.69 0.61 -0.65; O -0.78 -0.68 -1.66; P -0.95 -2.07 -0.75; B -2.34 1.98 0.17; Si 2.53 1.94 -0.30; O 2.04 2.53 1.11; Si 0.86 -1.33 3.11; O -2.89 1.72 -1.06"}, "highest_top": {"distance_from_the_lowest_site_Å": 3.6, "film's_bonds_changed_since_then": {"made": {"B–O": 1, "P–O": 2}}, "neighbours_Å": "O 2.11, O 2.11, O 2.20, O 2.20, O 2.35, B 2.41", "guest's_Bader_charge_e": 1.67, "cell's_moment_μB": 1.0, "guest's_Hirshfeld_moment_μB": 0.89, "highest_filled_level": {"over_the_film's_valence_edge_eV": 2.69, "share_on_the_guest": 0.44}, "lowest_empty_level": {"over_the_film's_valence_edge_eV": 3.88, "share_on_the_guest": 0.71}, "film's_strain_energy_eV": 7.86, "atoms_within_3.6_Å_of_the_guest_xyz": "O -0.45 -1.64 1.25; O 0.53 1.33 -1.56; O -0.94 1.76 0.91; O -1.96 0.40 -0.91; O 1.72 -0.52 1.52; B -1.88 -1.07 -1.06; Si -2.11 1.85 -0.27; Si 0.89 -1.79 2.18; B -2.02 -1.79 1.31; O -2.43 -1.84 -0.05; O -2.35 -0.49 1.99; O 3.14 -0.29 -0.55; P -0.26 2.40 -2.24; Si 3.14 0.10 1.00; Si -0.09 2.82 1.89; O -1.97 -1.45 -2.41; O -1.47 2.89 -1.38"}, "hops": [{"top_eV": 2.71, "top_is": "the highest point of a pull or a band, as no saddle converged", "neighbours_at_the_top_Å": "O 1.91, O 1.97, O 1.98, O 2.13, O 2.55", "next_site_eV": 0.81, "neighbours_there_Å": "O 1.94, O 1.94, O 1.96, O 2.74", "guest_moves_Å": 0.9, "film's_largest_move_Å": 1.8}, {"top_eV": 2.75, "neighbours_at_the_top_Å": "O 1.97, O 2.25, O 2.29, O 2.31, O 2.36, P 2.58", "next_site_eV": 2.14, "neighbours_there_Å": "O 2.10, O 2.13, O 2.26, O 2.34, O 2.47, P 2.50", "guest_moves_Å": 2.9, "film's_largest_move_Å": 2.8, "lesser_sites_passed": 6}, {"top_eV": 4.21, "top_is": "the highest point of a pull or a band, as no saddle converged", "neighbours_at_the_top_Å": "O 2.11, O 2.11, O 2.20, O 2.20, O 2.35, B 2.41", "next_site_eV": 2.5, "neighbours_there_Å": "O 2.10, O 2.14, O 2.26, O 2.28, O 2.33", "guest_moves_Å": 0.2, "film's_largest_move_Å": 1.8}, {"top_eV": 3.81, "neighbours_at_the_top_Å": "O 2.21, O 2.22, O 2.23, O 2.23, O 2.26, O 2.46", "next_site_eV": 2.92, "neighbours_there_Å": "O 2.19, O 2.21, O 2.24, O 2.25, O 2.41, O 2.67", "guest_moves_Å": 3.6, "film's_largest_move_Å": 1.0, "lesser_sites_passed": 3}, {"top_eV": 3.94, "neighbours_at_the_top_Å": "O 1.99, O 2.24, O 2.31, O 2.33", "next_site_eV": 2.09, "neighbours_there_Å": "O 2.08, O 2.10, O 2.32, O 2.51, O 2.65", "guest_moves_Å": 3.7, "film's_largest_move_Å": 0.6, "lesser_sites_passed": 1}, {"top_eV": 2.93, "neighbours_at_the_top_Å": "O 2.04, O 2.30, O 2.53, O 2.62", "next_site_eV": 2.85, "neighbours_there_Å": "O 2.05, O 2.28, O 2.42, O 2.48", "guest_moves_Å": 2.6, "film's_largest_move_Å": 0.4, "lesser_sites_passed": 3}], "film's_bonds_changed_at_the_end": {"made": {"B–O": 2, "P–O": 2}}, "lasting_change_in_the_film_eV": 2.96}}, "cell 2": {"search": "211 pulls (73 of them drawing together atoms of the film that had lost a bond) and 3 bands met 170 sites and 6 converged saddles, in 15,502 force calls, of which the last 7,953 gained little or nothing.", "barrier_eV": {"r²SCAN": 6.03, "r²SCAN+rVV10": 5.96, "PBEsol": 6.15, "HSE06": 5.85, "DD-PBE0": 5.55}, "r²SCAN": {"lowest_site": {"film's_bonds_changed": {"broken": {"P–O": 3}}, "neighbours_Å": "O 1.89, O 1.92, O 1.94, O 1.94, O 2.49", "guest's_Bader_charge_e": 2.61, "cell's_moment_μB": 1.0, "guest's_Hirshfeld_moment_μB": 0.05, "highest_filled_level": {"over_the_film's_valence_edge_eV": 2.64, "share_on_the_guest": 0.06}, "lowest_empty_level": {"over_the_film's_valence_edge_eV": 4.27, "share_on_the_guest": 0.27}, "film's_strain_energy_eV": 14.14, "atoms_within_3.6_Å_of_the_guest_xyz": "O 1.02 1.56 0.34; O 1.34 -0.74 -1.16; O -1.38 0.45 -1.28; O -0.86 -0.31 1.71; P 0.45 -1.31 2.00; O -1.00 -2.24 -0.43; Si 2.60 1.87 0.51; Si -2.47 -0.29 -2.19; Si 2.00 -2.07 -1.69; O 3.50 0.56 0.11"}, "highest_top": {"distance_from_the_lowest_site_Å": 6.8, "film's_bonds_changed_since_then": {"broken": {"Si–O": 1}, "made": {"Si–O": 1, "P–O": 2}}, "neighbours_Å": "O 1.89, O 2.25, O 2.26, O 2.63", "guest's_Bader_charge_e": 1.46, "cell's_moment_μB": 3.0, "guest's_Hirshfeld_moment_μB": 2.49, "highest_filled_level": {"over_the_film's_valence_edge_eV": 3.04, "share_on_the_guest": 0.71}, "lowest_empty_level": {"over_the_film's_valence_edge_eV": 4.06, "share_on_the_guest": 0.72}, "film's_strain_energy_eV": 8.9, "atoms_within_3.6_Å_of_the_guest_xyz": "O -0.30 -1.78 0.56; O -2.23 0.30 0.03; O 1.97 -0.52 -0.99; O -0.93 2.43 0.42; Si -2.19 1.59 1.07; O 2.45 -0.74 1.39; O -1.74 0.99 2.48; P 2.92 -1.35 0.04; Si 1.71 -1.14 -2.55; Si -3.07 -0.93 -0.71; Si -1.31 -3.03 0.40; O 0.91 0.03 -3.33; O 0.88 -2.48 -2.42; O -2.72 -2.34 -0.06"}, "hops": [{"top_eV": 1.62, "top_is": "the highest point of a pull or a band, as no saddle converged", "neighbours_at_the_top_Å": "O 1.87, O 1.89, O 2.00, O 2.17", "next_site_eV": 1.07, "neighbours_there_Å": "O 1.93, O 1.93, O 1.94", "guest_moves_Å": 1.3, "film's_largest_move_Å": 1.3}, {"top_eV": 1.87, "neighbours_at_the_top_Å": "O 1.90, O 1.93, O 1.96, O 2.82", "next_site_eV": 1.28, "neighbours_there_Å": "O 1.94, O 1.99, O 2.10, O 2.18, O 2.41", "guest_moves_Å": 1.3, "film's_largest_move_Å": 1.2}, {"top_eV": 5.24, "neighbours_at_the_top_Å": "O 1.92, O 2.29, O 2.40, O 2.72, O 2.86, O 2.90", "next_site_eV": 2.91, "neighbours_there_Å": "O 1.92, O 1.94, O 2.33, O 2.42", "guest_moves_Å": 4.4, "film's_largest_move_Å": 2.6, "lesser_sites_passed": 5}, {"top_eV": 6.03, "neighbours_at_the_top_Å": "O 1.89, O 2.25, O 2.26, O 2.63", "next_site_eV": 3.36, "neighbours_there_Å": "O 1.84, O 2.22, B 2.24, O 2.36, O 2.43, O 2.43, O 2.46", "guest_moves_Å": 4.8, "film's_largest_move_Å": 2.4, "lesser_sites_passed": 1}, {"top_eV": 4.6, "top_is": "the highest point of a pull or a band, as no saddle converged", "neighbours_at_the_top_Å": "O 1.87, B 2.10, O 2.17, O 2.20, O 2.33, O 2.69", "next_site_eV": 3.58, "neighbours_there_Å": "O 1.93, O 2.02, B 2.27, O 2.27, O 2.31, O 2.44", "guest_moves_Å": 1.2, "film's_largest_move_Å": 1.5, "lesser_sites_passed": 1}, {"top_eV": 4.57, "neighbours_at_the_top_Å": "O 1.87, O 2.18, O 2.20, O 2.22, O 2.29, Si 2.39, B 2.40", "next_site_eV": 3.97, "neighbours_there_Å": "O 1.89, O 2.03, O 2.29, O 2.30, O 2.31, Si 2.38", "guest_moves_Å": 0.8, "film's_largest_move_Å": 1.1}], "film's_bonds_changed_at_the_end": {"broken": {"Si–O": 3}, "made": {"Si–O": 3, "P–O": 2}}, "lasting_change_in_the_film_eV": 5.4}}}, "doubts": ["Some of these results are doubtful; see the notes after them."], "notes_on_the_results": {"doubts": ["The highest top in cell 1 is the highest point of a pull or a band, as no saddle converged, so it's rough.", "In cell 1 the guest leaves the film damaged, so a lower way probably exists, which may be a collective one.", "In the single step over the highest top in cell 1, one of the film's atoms moves 1.8 Å, and the guest only 0.2 Å. That may be what frees the guest, or a lower chain may avoid it.", "At the highest top in cell 2, the state in r²SCAN, r²SCAN+rVV10, PBEsol, HSE06 and DD-PBE0 has a moment of about 3 μB, but the structure was found with 1.", "In cell 2 the guest leaves the film damaged, so a lower way probably exists, which may be a collective one."]}, "run_times": ["further relaxations at one charge, in r²SCAN at the searches' cutoff, in our DFT code, 2 runs (114 atoms): 194 to 225 s each on one H100.", "a stretch of the search for hops, in r²SCAN at the searches' cutoff, in our DFT code, 4 runs (114 atoms): 751 to 3,135 s each on one H100.", "searches for saddles and their ends with a learned potential, and not DFT, 4 runs (114 atoms): 755 to 863 s each on one shared H100.", "single points in r²SCAN, with the search for lower states, in our DFT code, 8 runs (113 to 114 atoms): 100 to 973 s each on 8 vCPUs (AMD EPYC 9755).", "single points in r²SCAN, then r²SCAN+rVV10, then PBEsol, with the search for lower states, in our DFT code, 4 runs (114 atoms): 308 to 488 s each on 8 vCPUs (AMD EPYC 9755).", "single points in HSE06, then DD-PBE0, with the search for lower states, in our DFT code, 4 runs (114 atoms): 33 to 64 s each on one H100.", "relaxations of the film with the guest taken out, in r²SCAN at the searches' cutoff, in our DFT code, 2 runs (113 atoms): 411 to 731 s each on 4 vCPUs (AMD EPYC 9755)."]}